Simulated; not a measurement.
{"formula": "Hg2Cr2TaS6", "space_group": "C2/m", "property": "magnetic ground state among collinear orders", "method": {"name": "r²SCAN+rVV10", "program": "dft", "known_error": "On metals of V to Ni other than oxides and halides in our tests, it told rightly whether a magnet has a net moment or is an antiferromagnet in 82 of 96, made strong magnets' net moments 14% too large on average, and gave moments to 13 of 22 that have no magnetic order. Its competing phases and elements may have used any of our builds. Put on one zero, their energies agreed within 0.13 meV per atom in nine of ten, but about one magnetic run in fifty ended in another state."}, "notes": ["The moments are spins alone, and a site's is that within a sphere whose radius is about 0.4 of its atom's shortest bond.", "The values with spin–orbit coupling rest on a further run, with no atom moved and the spins started along c. All the others leave it out.", "Plain r²SCAN's moments in the antiferromagnetic metals that we tested were about right where the measured ones are large, but 1 to 2 μB too high where those are about 2 μB or less. Plain r²SCAN also gives moments, small or large, to many metals that have no magnetic order.", "Without a U, r²SCAN+rVV10 can turn an insulating sulfide or selenide with moments into a metal, as r²SCAN did GaV₄S₈ in our tests, though most such metals had no gap in HSE06 either."], "caution": "Some of these results are doubtful; see the notes after them.", "structure": {"cell": {"a": 5.748, "b": 9.966, "c": 8.728, "beta": 100.89}, "sites": [["Hg", "4g", 0, 0.156, 0], ["Cr", "4h", 0, 0.333, 0.5], ["Ta", "2c", 0, 0, 0.5], ["S", "4i", 0.2931, 0, 0.3322], ["S", "8j", 0.2185, 0.17, 0.6682]], "relaxed_in": "r²SCAN+rVV10", "starting_structure": "a calculated one from the Alexandria database"}, "values": {"magnetic_order": "antiferromagnetic", "kind_of_order_is_decided_in_this_method": true, "net_moment_μB_per_formula_unit": 0.0, "site_moments_μB": {"Cr": [2.49, -2.49]}, "with_spin_orbit": {"sizes_of_spin_moments_μB": {"Cr": 2.49}}, "without_it_on_the_same_k_points": {"sizes_of_spin_moments_μB": {"Cr": 2.49}}, "list_of_orders": [{"order": "the ground state's order (spins opposed in all of the Cr–Cr pairs at 3.32 Å and none at 8.73 Å)", "energy_meV_per_magnetic_atom": -41}, {"order": "spins opposed in all of the Cr–Cr pairs at 3.32 Å and all at 8.73 Å", "energy_meV_per_magnetic_atom": -41}, {"order": "spins opposed in 2/3 of the Cr–Cr pairs at 3.32 Å and none at 8.73 Å", "energy_meV_per_magnetic_atom": -15.0}, {"order": "spins opposed in 1/3 of the Cr–Cr pairs at 3.32 Å and all at 8.73 Å", "energy_meV_per_magnetic_atom": -5.0}, {"order": "parallel spins", "energy_meV_per_magnetic_atom": 0}]}, "ground_state": {"method": "r²SCAN+rVV10", "program": "dft", "energy_above_hull_meV_per_atom": 112}, "notes_on_the_results": {"notes": ["By their coarse meshes of k-points, the list's energies can be several meV off.", "Spins are opposed in all of the Cr–Cr pairs at 3.32 Å. The spins form alternating (010) layers, 1.6 to 3.3 Å apart.", "This is the lowest state found from 26 collinear starts. The list's distances and energies, per Cr, are from rougher runs with fewer k-points, on one structure close to the final one. With the two compared states relaxed and with the full k-points, this state lies 9.5 meV per Cr below parallel spins. The list leaves out further states, from +6.3 up.", "The ground state's Fermi level lies about 0.7 eV below a gap of about 0.7 eV, with 1 hole between them for every 11 atoms."]}}